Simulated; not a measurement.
{"formula": "BaSrCu2Sb2", "space_group": "P-3m1", "property": "Mössbauer parameters", "of": {"nucleus": "121Sb"}, "method": {"name": "r²SCAN+rVV10", "program": "dft", "known_error": "In our tests its isomer shifts missed 16 measured ones by 0.5 mm/s on average, and its quadrupole couplings missed 83 measured ones of various elements, three of them Sb's, by 10% in the median."}, "notes": ["The parameters are for atoms at rest. Velocities are for the γ ray of 37.13 keV. The coupling is eQVzz, for the ground level's tabulated quadrupole moment Q of −543 mb (Stone, IAEA, INDC(NDS)-0833, 2021).", "The isomer shift is against InSb, from the density at the nucleus by a straight line that is fitted to the measured shifts of 16 sites. In our tests that line put InSb itself at +0.47 mm/s, and not at zero. How well it ranks similar crystals hasn't been tested.", "Spin–orbit coupling is left out, which can move the gradients at and beside Sb. In our tests it moved some heavy elements' by next to nothing, and Bi's in Bi₂Se₃ by over half."], "caution": "The crystal's structure or ground state is in some doubt; see the notes after the results.", "values": {"sites": {"Sb": {"isomer_shift_mm_per_s": 1.83, "quadrupole_coupling_mm_per_s": 3.42, "Vzz_1e21_V_per_m2": -7.8, "asymmetry": 0, "Vzz_axis": "along c"}}}, "structure": {"cell": {"a": 4.533, "c": 9.151}, "sites": [["Ba", "1a", 0, 0, 0], ["Sr", "1b", 0, 0, 0.5], ["Cu", "2d", "1/3", "2/3", 0.265], ["Sb", "2d", "1/3", "2/3", 0.7391]], "relaxed_in": "r²SCAN+rVV10", "starting_structure": "a calculated one from the Open Quantum Materials Database"}, "ground_state": {"method": "r²SCAN+rVV10", "program": "dft", "energy_above_hull_meV_per_atom": 0, "magnetic_order": "none"}, "notes_on_the_results": {"notes": ["By Löwdin's projections, Sb's valence shell holds 1.51 s and 4.08 p electrons, of which the p orbital along the axis of Vzz holds 1.42 electrons, and the two across it 1.33 each on average. These counts move charge from anions to cations, so they compare only between sites with like neighbours, and to about 0.03 electron. In our tests an imbalance of under 0.2 electron followed the gradient poorly. In a few test crystals an s electron was worth about −19 mm/s of shift, and a p electron +1.", "The remaining notes are on the crystal's structure and ground state.", "The ground state's bands, in r²SCAN+rVV10, touch or overlap only slightly, and that functional can close a real gap."]}, "run_times": {"this_property": ["r²SCAN+rVV10 single point with electric field gradients, 2 runs (6 atoms): 10 s (1,344 k-points) and 16 s (2,916 k-points) on 16 vCPUs (AMD EPYC).", "r²SCAN+rVV10 single point (6 atoms, 576 k-points): 24 s on 4 vCPUs (AMD EPYC).", "Together these used 8.5 vCPU-minutes."]}}